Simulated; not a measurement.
{"formula": "Li3Ba2NbN4", "space_group": "C2/c", "property": "effective masses", "method": {"name": "r²SCAN without spin–orbit coupling or phonons, as the bare bands' conductivity masses, averaged over each edge's carriers at 300 K", "program": "The DFT code and BoltzTraP2 26.3.1", "known_error": "In our tests against HSE06 with spin–orbit coupling, r²SCAN's mean masses were 8% off for the electrons of 12 semiconductors and 13% off for the holes of nine, which were mostly too light."}, "notes": ["A carrier's mass is the harmonic mean over directions.", "The distance to the next band is the least at one k-point, among the states within 0.1 eV of the edge.", "Coordinates of k are in the reciprocal axes of the conventional cell.", "The remaining notes are on the crystal's structure and ground state.", "The gap in r²SCAN is typically 20 to 30% too narrow, by our tests."], "values": {"electron_mass_mₑ": 1.7, "electron_masses_by_direction_mₑ": {"at 8° from the normal to the bc plane": 1.1, "along b": 2.2, "at 8° from c": 2.6}, "electron_density_of_states_mass_mₑ": 4.5, "effective_density_of_conduction_states_at_300_K_per_cm3": 2.4e+20, "conduction_bottom_at": "near k = (0.15, 0, −0.42)", "distance_to_the_next_conduction_band_eV": 0.0, "hole_mass_mₑ": 2.8, "hole_masses_by_direction_mₑ": {"at 5° from [101]": 1.4, "along b": 5.2, "at 3° from [10−1]": 6.5}, "hole_density_of_states_mass_mₑ": 6.8, "effective_density_of_valence_states_at_300_K_per_cm3": 4.4e+20, "valence_top_at": "near k = (0.5, 0.39, −0.54)", "distance_to_the_next_valence_band_eV": 0.0}, "structure": {"cell": {"a": 11.245, "b": 5.653, "c": 11.049, "beta": 118.75}, "sites": [["Li", "4e", 0, 0.1145, 0.25], ["Li", "8f", 0.1777, 0.2077, 0.544], ["Ba", "8f", 0.1518, 0.2821, 0.1113], ["Nb", "4e", 0, 0.6357, 0.25], ["N", "8f", 0.0777, 0.1611, 0.6624], ["N", "8f", 0.1376, 0.4282, 0.3873]], "relaxed_in": "r²SCAN", "starting_structure": "a calculated one from the Materials Project"}, "ground_state": {"method": "r²SCAN", "program": "dft", "energy_above_hull_meV_per_atom": 4, "magnetic_order": "none"}, "run_times": {"this_property": ["r²SCAN single point with band energies, 6 runs (20 atoms, 30 k-points): from 7 s (bands at 57 k-points) to 25 s (bands at 320 k-points) on 16 vCPUs (AMD EPYC), summing to 1.8 min.", "r²SCAN single point with band energies (20 atoms, 30 k-points, bands at 2 k-points): 7 s on 4 vCPUs (AMD EPYC).", "BoltzTraP2, band interpolation and Boltzmann transport (20 atoms, 10 bands, 625 irreducible k-points): 41 s on 4 vCPUs (AMD EPYC).", "Together these used 32 vCPU-minutes."]}}